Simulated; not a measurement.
{"formula": "YAg3F6", "space_group": "R-3c", "property": "refractive index and optical absorption", "method": {"name": "r²SCAN by independent particles, moved to HSE06's gap, without excitons, local fields, phonons or spin–orbit coupling", "program": "dft", "known_error": "In our tests on 54 crystals with direct gaps over 1.2 eV, it missed the refractive index measured below the gap by 3% on average, while Abbe numbers were about a quarter too high, and absorption near the edge was often only half the measured."}, "notes": ["The onsets share the error of HSE06's gap. In our tests on 80 compounds of Cu or Ag, HSE06 missed the measured gap by 0.35 eV on average, and was usually too narrow.", "The remaining notes are on the crystal's structure and ground state.", "r²SCAN puts Cu's and Ag's filled d levels too high, so such a compound's gap is typically 1 to 2 eV too narrow, and can close."], "caution": "The crystal's structure or ground state is in some doubt; see the notes after the results.", "structure": {"cell": {"a": 10.989, "c": 9.246}, "sites": [["Ag", "18e", 0.3159, 0, 0.25], ["Y", "6b", 0, 0, 0], ["F", "36f", 0.1039, 0.1968, 0.381]], "relaxed_in": "r²SCAN", "starting_structure": "a calculated one from the Alexandria database"}, "values": {"refractive_index_at_long_wavelengths": 1.65, "electronic_permittivity": 2.72, "refractive_index_at_589_nm": 1.67, "refractive_index_at_589_nm_by_polarisation": {"across c": 1.66, "along c": 1.71}, "birefringence_at_long_wavelengths": 0.047, "birefringence_at_589_nm": 0.053, "abbe_number": 38, "onset_of_direct_absorption_at_1_per_μm_eV": 4.11, "onset_above_band_gap_eV": 0.63, "onset_of_direct_absorption_at_10_per_μm_eV": 5.83, "direct_absorption_at_589_nm_per_μm": 0, "efficiency_of_an_ideal_solar_cell_0.5_μm_thick_by_direct_absorption_percent": 0.1}, "ground_state": {"method": "r²SCAN", "program": "dft", "energy_above_hull_meV_per_atom": 113, "magnetic_order": "none"}, "notes_on_the_results": {"notes": ["Every transition is moved up by 1.38 eV, which makes the least direct gap 3.63 eV, as in HSE06. The band gap in HSE06 is 3.48 eV, and without phonons nothing is absorbed between the two.", "The transition across r²SCAN's least direct gap, at Γ, is forbidden or nearly so: its Kane energy 2|p|²/m is under 0.01 eV. The first transition at that point whose mean Kane energy is 1 eV or more lies 2.76 eV higher.", "Direct absorption that is under 1 per μm, but can still matter in a thick piece, begins at the least direct gap of 3.63 eV.", "The polarisations' onsets lie close together: their spread, from where one reaches 1 per μm to where all do, is 0.07 eV.", "Up to 11 eV, the mean ε₂, smoothed by 0.1 eV, has peaks of 2.0 at 7.6 eV and 2.3 at 8.5 eV.", "The remaining notes are on the crystal's structure and ground state.", "The crystal's relaxation moved far from the starting structure."]}, "run_times": {"this_property": ["HSE06 single point with band energies (20 atoms, 54 k-points, bands at 3 k-points): 62 s on 16 vCPUs (AMD EPYC).", "r²SCAN single point with independent-particle optics (20 atoms, 4×4×4 k-mesh, 187 bands, k·p interpolation between the k-points): 78 s on 4 vCPUs (AMD EPYC).", "r²SCAN single point with independent-particle optics (20 atoms, 4×4×4 k-mesh, 1 k-point for the optics, 40 empty bands): 20 s on 4 vCPUs (AMD EPYC).", "Together these used 23 vCPU-minutes."]}}